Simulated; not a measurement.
{"subject": "Diffusion of one Os adatom at a B step (with a triangular microfacet) of Os(0001)", "series": ["Adatoms at a B step (with a triangular microfacet) of Os(0001), in which the adatom changes", "Os adatoms at a B step (with a triangular microfacet) of metals' close-packed faces, in which the substrate's metal changes", "Metals' own adatoms at a B step (with a triangular microfacet) of metals' close-packed faces, in which the metal changes"], "substrate": "The cell has Os₁₀₈ and one adatom, in 8.19 × 19.40 Å at 90°, and is 24.8 Å high. It was cut from the hcp crystal (a = 2.731 Å in r²SCAN+rVV10, and r²SCAN+rVV10's c/a of 1.578), with close-packed rows along x, and its lowest 54 atoms are held. The slab is the vicinal (1 0 -1 8) face, whose straight steps have no kinks and lie only four or five rows apart. The clean slab was relaxed in each semilocal method, also from one random shake, which found nothing lower by over 0.02 eV. No other reconstruction was tried, whatever the real face does.", "method": {"r²SCAN+rVV10": "Plane-wave PAW in the DFT code, with a cutoff of 570 eV (the middle of a smooth one), 4 × 2 k-points shifted off Γ, Gaussian smearing of 0.15 eV extrapolated to zero, and a dipole correction. Spin is collinear, with a free moment. Each site and saddle is converged to 0.03 eV/Å on DFT's own forces, and each saddle's DFT curvature along its path is negative or nearly zero, unless a doubt says otherwise. Forces had an SCF tolerance of 1e-6 eV an atom, which is looser than the default. Each energy had the default, and the program's search for lower electronic states.", "PBEsol": "Converged in the same way at its own lattice constant (-0.1%), with a cutoff of 420 eV. Its points began at r²SCAN+rVV10's, and it had no search of its own for other sites or paths.", "RPBE": "Converged in the same way at its own lattice constant (+1.2%), with a cutoff of 420 eV. Its points began at r²SCAN+rVV10's, and it had no search of its own for other sites or paths.", "search": "The learned potential PET-MAD-S v1.6.0, corrected to this case's 42 r²SCAN+rVV10 points, proposed the structures. From 19 unlike places it found 9 sites and traced 6 paths between sites, and 3 exchanges with one surface atom, of which DFT followed the lowest if it came within about 0.6 eV of the hops. Every energy here is DFT's, but which sites a saddle joins, and the stability of each point in other directions, rest on that corrected potential.", "left_out": "The energies have no zero-point or thermal part, and no spin–orbit coupling. The cell is neutral, and the surface has no defects but those named."}, "known_errors": ["Against 5 measured barriers along steps, r²SCAN+rVV10's median error is 35% (0.27 eV), and against 10 measured Ehrlich–Schwoebel barriers it is 0.15 eV (120% of their mean size), with 0.68 eV the worst. PBEsol's are 39% and 136%, and RPBE's 30% and 98%. Always guessing the median measured value would err by 18% and 0.05 eV (44%), so both miss our marks. It was noticed afterwards that one measured descent probably counts from a trap at the step's brink. Counted so, r²SCAN+rVV10's median error falls to 0.10 eV (85%), which still misses. Real steps have kinks, at which descent can be easier. On flat faces, mostly of metals, r²SCAN+rVV10's barriers have a median error of 26% against 87 measurements, which misses our mark of 20%.", "Against 26 measured adsorption energies of metal atoms, nearly all on metals, r²SCAN+rVV10's median error is 26% (0.53 eV; always guessing the measured median gives 15%), and it binds too strongly in 21. That misses our mark of 10%.", "A harder search from other starts, begun on another potential, was made for 7 random cases of this sort (1 slower one had not ended, and may do worse). It changed none of 27 barriers by over 0.03 eV, and 1 more had a value in only one of the searches. Rearranged structures are only met by chance, and it met one over 0.1 eV below the usual search's lowest in none of those cases.", "In 4 random cases at steps, one more layer with a finer k-mesh and more vacuum changed barriers by a mean of 0.02 eV (4% of their mean size) and at most 0.05 eV, and adsorption energies by a mean of 0.01 eV (1% or less of their mean size) and at most 0.01 eV. It changed one case's Ehrlich–Schwoebel barriers by more, from +0.09 to -0.06 eV by a hop, and from -0.07 to -0.16 by exchange. Wider terraces weren't tried. "], "meanings": "An adsorption energy is from the clean slab and the free atom, and is negative where the atom binds. The terrace's hop runs along the step, between the first and second rows behind the edge's own. A barrier for descending counts from the lowest site at the brink, or from the terrace's if the brink has none. An Ehrlich–Schwoebel barrier is the descent's saddle less that of the terrace's hop. In an exchange the adatom takes the place of an atom of the edge, and pushes it out to the step's foot. Exchange on the terrace and along the foot isn't covered, though on some (100) faces it is the terrace's easier move.", "energies_eV": {"barrier for hopping on the terrace": {"r²SCAN+rVV10": 0.789, "PBEsol": 0.86, "RPBE": 0.811}, "barrier for hopping along the step's foot": {"r²SCAN+rVV10": 0.982, "PBEsol": 1.049, "RPBE": 0.936}, "barrier for descending by a hop": {"r²SCAN+rVV10": 0.544, "PBEsol": 0.635, "RPBE": 0.576}, "barrier for descending by exchange": {"r²SCAN+rVV10": 0.815, "PBEsol": 1.0, "RPBE": 0.932}, "adsorption energy at the step's foot": {"r²SCAN+rVV10": -7.222, "PBEsol": -8.173, "RPBE": -6.429}}, "agreement_between_methods": ["The barrier for hopping along the step's foot spans 0.113 eV among these 3 methods, or 11% of their mean size.", "The adsorption energy at the step's foot spans 1.744 eV among these 3 methods, or 24% of their mean size.", "Of descent by a hop and descent by exchange, descent by a hop is lower in r²SCAN+rVV10, PBEsol and RPBE.", "They agree on the sign of each energy that more than one of them gives."], "rates_per_second": {"about": "At 25, 100, 250 and 400 °C, for crossing one copy of that saddle from the site that its barrier counts from, by transition-state theory with no tunnelling or recrossing. Every method takes r²SCAN+rVV10's prefactors, which treat the adatom alone, on a held slab, as a quantum harmonic oscillator. The prefactors haven't been checked against measurements, and an error of 0.1 eV in a barrier changes a rate 49-fold at 25 °C and 5.6-fold at 400 °C.", "hopping on the terrace": {"prefactor": "3.9e12, 3.9e12, 3.9e12, 3.8e12 (from vibrations of 3.3, 3.3 and 5.7 THz at the site, and 3.4 and 4.7 THz across the saddle)", "r²SCAN+rVV10": "1.8e-1, 8.6e1, 9.7e4, 4.8e6", "PBEsol": "1.1e-2, 9.4e0, 2.0e4, 1.4e6", "RPBE": "7.7e-2, 4.3e1, 5.9e4, 3.3e6", "fastest_over_slowest": "16, 9.1, 4.8, 3.4"}, "hopping along the step's foot": {"prefactor": "8.9e11, 8.9e11, 8.9e11, 8.9e11 (from vibrations of 1.5, 2.0 and 5.1 THz at the site, and 4.1 and 4.3 THz across the saddle)", "r²SCAN+rVV10": "2.2e-5, 4.8e-2, 3.1e2, 4.0e4", "PBEsol": "1.6e-6, 6.0e-3, 7.0e1, 1.2e4", "RPBE": "1.3e-4, 2.0e-1, 8.5e2, 8.7e4", "fastest_over_slowest": "81, 34, 12, 7"}, "descending by a hop": {"prefactor": "4.1e12, 4.1e12, 4.1e12, 4.1e12 (from vibrations of 3.1, 3.2 and 5.7 THz at the site, and 2.9 and 4.8 THz across the saddle)", "r²SCAN+rVV10": "2.6e3, 1.8e5, 2.3e7, 3.4e8", "PBEsol": "7.6e1, 1.1e4, 3.1e6, 7.2e7", "RPBE": "7.6e2, 6.8e4, 1.2e7, 2.0e8", "fastest_over_slowest": "35, 17, 7.5, 4.8"}, "descending by exchange": {"prefactor": "3.9e12, 3.9e12, 3.9e12, 3.8e12 (assumed to be that for hopping on the terrace, so these rates may be tenfold off or more)", "r²SCAN+rVV10": "6.6e-2, 3.8e1, 5.4e4, 3.0e6", "PBEsol": "4.9e-5, 1.2e-1, 9.0e2, 1.3e5", "RPBE": "6.9e-4, 1.0e0, 4.1e3, 4.1e5", "fastest_over_slowest": "1.3e3, 3.2e2, 61, 24"}}, "sites_and_saddles_in_r²SCAN+rVV10": {"terrace site": {"nearest_neighbours_A": "2 Os at 2.38, 1 Os at 2.40", "distance_beyond_the_edge's_row_A": -3.81, "height_over_the_edge's_row_A": 1.78, "most_displaced_atom_of_the_slab": "Os, by 0.16 Å", "adatom's_Bader_charge_e": -0.16, "adatom's_Hirshfeld_moment_muB": 0.0, "change_in_the_work_function_eV": -0.34, "atoms_around_the_adatom_A": "Os 0.00 0.00 0.00; Os -1.46 -0.46 -1.82; Os 1.46 -0.46 -1.82; Os 0.00 2.04 -1.26; Os 0.00 -2.72 -2.42; Os -2.76 1.95 -1.37; Os 2.76 1.95 -1.37; Os 0.00 0.86 -3.74"}, "saddle on the terrace": {"energy_over_the_terrace_site_eV": 0.789, "nearest_neighbours_A": "1 Os at 2.34, 1 Os at 2.36, 1 Os at 2.80", "distance_beyond_the_edge's_row_A": -3.3, "height_over_the_edge's_row_A": 1.85, "most_displaced_atom_of_the_slab": "Os, by 0.17 Å", "adatom's_Bader_charge_e": -0.13, "adatom's_Hirshfeld_moment_muB": 1.43, "cell's_moment_muB": 1.61, "change_in_the_work_function_eV": -0.31, "adatom's_rough_share_of_the_motion_along_the_path": 0.87, "atoms_around_the_adatom_A": "Os 0.00 0.00 0.00; Os -0.59 -0.99 -2.03; Os 0.95 1.59 -1.47; Os -1.87 1.47 -1.47; Os 2.25 -0.88 -2.04; Os -0.49 3.69 -1.07; Os -3.26 -0.88 -2.08; Os 0.86 0.39 -3.92; Os 0.87 -3.17 -2.61"}, "site at the brink": {"energy_over_the_terrace_site_eV": 0.189, "nearest_neighbours_A": "1 Os at 2.38, 2 Os at 2.40", "distance_beyond_the_edge's_row_A": -1.41, "height_over_the_edge's_row_A": 1.77, "most_displaced_atom_of_the_slab": "Os, by 0.16 Å", "adatom's_Bader_charge_e": -0.18, "adatom's_Hirshfeld_moment_muB": 0.0, "change_in_the_work_function_eV": -0.34, "atoms_around_the_adatom_A": "Os 0.00 0.00 0.00; Os 0.00 1.90 -1.43; Os 1.47 -0.51 -1.82; Os -1.47 -0.51 -1.82; Os -2.77 1.80 -1.40; Os 2.77 1.80 -1.40; Os 0.00 -2.76 -2.41; Os 0.00 0.80 -3.74"}, "saddle of the descent by a hop": {"energy_over_the_terrace_site_eV": 0.733, "nearest_neighbours_A": "1 Os at 2.37, 1 Os at 2.42, 1 Os at 2.83", "distance_beyond_the_edge's_row_A": -0.91, "height_over_the_edge's_row_A": 1.91, "most_displaced_atom_of_the_slab": "Os, by 0.14 Å", "adatom's_Bader_charge_e": -0.13, "adatom's_Hirshfeld_moment_muB": 1.75, "cell's_moment_muB": 1.73, "change_in_the_work_function_eV": -0.28, "adatom's_rough_share_of_the_motion_along_the_path": 0.9, "atoms_around_the_adatom_A": "Os 0.00 0.00 0.00; Os 0.83 1.42 -1.70; Os -0.70 -0.96 -2.11; Os -1.98 1.25 -1.58; Os 2.12 -0.88 -2.11; Os 0.76 0.34 -4.02; Os -3.38 -0.88 -2.15; Os 3.54 1.32 -1.67"}, "saddle of the descent by exchange": {"energy_over_the_terrace_site_eV": 1.004, "nearest_neighbours_A": "1 Os at 2.33, 1 Os at 2.43, 1 Os at 2.45", "distance_beyond_the_edge's_row_A": -0.77, "height_over_the_edge's_row_A": 1.3, "most_displaced_atom_of_the_slab": "Os, by 1.20 Å, with its neighbours 1 Os at 2.33, 1 Os at 2.47, 1 Os at 2.58, 1 Os at 2.79 Å", "adatom's_Bader_charge_e": -0.11, "adatom's_Hirshfeld_moment_muB": 1.06, "cell's_moment_muB": 2.78, "change_in_the_work_function_eV": -0.07, "adatom's_rough_share_of_the_motion_along_the_path": 0.33, "atoms_around_the_adatom_A": "Os 0.00 0.00 0.00; Os -0.21 2.19 -0.78; Os 1.43 -1.20 -1.56; Os -1.47 -1.19 -1.55; Os 2.72 1.05 -1.05; Os -2.76 1.10 -1.07; Os -0.04 0.09 -3.45; Os 1.32 2.47 -2.84; Os -0.04 -3.48 -2.11; Os -1.43 2.47 -2.91"}, "site at the step's foot": {"nearest_neighbours_A": "1 Os at 2.49, 1 Os at 2.55, 1 Os at 2.56, 2 Os at 2.67", "distance_beyond_the_edge's_row_A": 2.27, "height_over_the_edge's_row_A": -0.01, "most_displaced_atom_of_the_slab": "Os, by 0.13 Å", "adatom's_Bader_charge_e": -0.14, "adatom's_Hirshfeld_moment_muB": 0.67, "cell's_moment_muB": 1.33, "change_in_the_work_function_eV": -0.05, "atoms_around_the_adatom_A": "Os 0.00 0.00 0.00; Os 0.00 -0.85 -2.34; Os -1.39 -2.09 -0.49; Os 1.39 -2.09 -0.49; Os -1.37 1.45 -1.77; Os 1.38 1.45 -1.77; Os -2.76 -0.81 -2.27; Os 2.76 -0.81 -2.27; Os 0.00 3.82 -1.32"}, "saddle along the step's foot": {"energy_over_the_terrace_site_eV": 0.262, "nearest_neighbours_A": "1 Os at 2.39, 1 Os at 2.40, 2 Os at 2.76", "distance_beyond_the_edge's_row_A": 2.31, "height_over_the_edge's_row_A": 0.03, "most_displaced_atom_of_the_slab": "Os, by 0.10 Å", "adatom's_Bader_charge_e": -0.07, "adatom's_Hirshfeld_moment_muB": 1.21, "cell's_moment_muB": 1.51, "change_in_the_work_function_eV": -0.08, "adatom's_rough_share_of_the_motion_along_the_path": 0.96, "atoms_around_the_adatom_A": "Os 0.00 0.00 0.00; Os 0.00 -2.34 -0.50; Os 0.00 1.47 -1.89; Os 1.37 -0.85 -2.24; Os -1.37 -0.85 -2.24; Os 2.74 -2.27 -0.51; Os -2.74 -2.27 -0.51; Os 2.73 1.44 -1.87; Os -2.73 1.44 -1.87"}}, "clean_surface": {"work_function_eV": {"r²SCAN+rVV10": 5.12, "PBEsol": 5.12, "RPBE": 4.86}}, "free_atom": {"moment_muB": {"r²SCAN+rVV10": 4.0, "PBEsol": 4.0, "RPBE": 4.0}}, "run_times": ["r²SCAN+rVV10 relaxation of a bulk metal in the DFT code (2 atoms): 18 s on 8 vCPUs (AMD EPYC).", "relaxation of the clean slab, with no result as it ran out of memory: 2,038 s on 16 vCPUs (Intel Xeon).", "r²SCAN+rVV10 relaxation of a clean slab (108 atoms): 2,270 s on 32 vCPUs (AMD EPYC 9755).", "search for sites and paths on the learned potential PET-MAD-S v1.6.0 (109 atoms): 668 s on 8 vCPUs (AMD EPYC).", "single points that steer the search, in the DFT code, with no result as it ran out of memory, 7 runs: 874 to 1,858 s each on 16 vCPUs (AMD EPYC, AMD EPYC 9755, Intel Xeon, Intel Xeon 6975P-C).", "r²SCAN+rVV10 single points that steer the search in the DFT code, 7 runs (109 atoms): 764 to 1,982 s each on 32 vCPUs (AMD EPYC, AMD EPYC 9755, Intel Xeon).", "search for sites and paths on the learned potential PET-MAD-S v1.6.0, corrected to the DFT points so far, 3 runs (109 atoms): 482 to 702 s each on 8 vCPUs (AMD EPYC).", "convergence of a site or saddle in the DFT code, with no result as it ran out of memory, 7 runs: 649 to 3,874 s each on 16 vCPUs (AMD EPYC, Intel Xeon).", "r²SCAN+rVV10 points that settle a minimum, and its search for lower states, in the DFT code, 3 runs (109 atoms): 1,828 to 3,516 s each on 32 vCPUs (AMD EPYC, Intel Xeon).", "r²SCAN+rVV10 points that settle a saddle, and its search for lower states, in the DFT code, 4 runs (109 atoms): 1,806 to 4,688 s each on 32 vCPUs (AMD EPYC, Intel Xeon).", "single point of the clean slab, with no result as it ran out of memory: 2,597 s on 16 vCPUs (Intel Xeon).", "r²SCAN+rVV10 single point of a clean slab, with the search for lower states, in the DFT code (108 atoms): 2,887 s on 32 vCPUs (AMD EPYC 9755).", "r²SCAN+rVV10 states of a free atom in the DFT code (1 atoms): 363 s on 8 vCPUs (AMD EPYC).", "r²SCAN+rVV10 single points for the adatom's vibrations in the DFT code, 2 runs (109 atoms): 836 to 885 s each on 16 vCPUs (AMD EPYC, Intel Xeon).", "vibrations of the adatom in the DFT code, with no result as it ran out of memory, 4 runs: 958 to 3,225 s each on 16 vCPUs (AMD EPYC, Intel Xeon).", "r²SCAN+rVV10 single points for the adatom's vibrations in the DFT code, 4 runs (109 atoms): 1,001 to 2,547 s each on 32 vCPUs (AMD EPYC, AMD EPYC 9755, Intel Xeon).", "PBEsol relaxation of a bulk metal in the DFT code (2 atoms): 9 s on 8 vCPUs (AMD EPYC).", "PBEsol relaxation of a clean slab, 2 runs (108 atoms): 128 to 2,200 s each on 16 vCPUs (Intel Xeon).", "PBEsol single point of a clean slab, with the search for lower states, in the DFT code (108 atoms): 1,017 s on 16 vCPUs (AMD EPYC 9755).", "PBEsol states of a free atom in the DFT code (1 atoms): 23 s on 8 vCPUs (AMD EPYC).", "PBEsol points that settle a minimum, and its search for lower states, in the DFT code, 3 runs (109 atoms): 618 to 2,063 s each on 16 vCPUs (Intel Xeon).", "PBEsol points that settle a saddle, and its search for lower states, in the DFT code, 4 runs (109 atoms): 1,291 to 2,525 s each on 16 vCPUs (AMD EPYC, Intel Xeon).", "RPBE relaxation of a bulk metal in the DFT code (2 atoms): 9 s on 8 vCPUs (AMD EPYC).", "RPBE relaxation of a clean slab, 2 runs (108 atoms): 151 to 791 s each on 16 vCPUs (AMD EPYC, Intel Xeon).", "RPBE single point of a clean slab, with the search for lower states, in the DFT code (108 atoms): 957 s on 16 vCPUs (Intel Xeon 6975P-C).", "RPBE states of a free atom in the DFT code (1 atoms): 55 s on 8 vCPUs (AMD EPYC).", "RPBE points that settle a minimum, and its search for lower states, in the DFT code, 3 runs (109 atoms): 1,012 to 2,353 s each on 16 vCPUs (AMD EPYC, Intel Xeon).", "RPBE points that settle a saddle, and its search for lower states, in the DFT code, 4 runs (109 atoms): 773 to 3,806 s each on 16 vCPUs (AMD EPYC, Intel Xeon)."]}